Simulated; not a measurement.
{"material": "amorphous SiO₂/largely crystalline HfO₂ with an oxide layer of In", "family": "dipole layers between amorphous silica and largely crystalline hafnia", "design": {"dopant": "In", "codopant": null, "share": 50}, "added_cations_1e14_per_cm2": {"In": 7.26}, "method": "Learned potentials made this structure. NEP89 quenched the two films, and PET-MAD relaxed them, and then, with every mass set to 25 u, melted the middle of the stack at 5000 K, held it at 3200 K for 4.5 ps, cooled it to 1400 K in 9 ps and then to 100 K, and relaxed it. r²SCAN at 500 eV (PAW, Γ point, dipole correction) then relaxed it for up to 12 steps, towards 0.12 eV/Å. Atoms tagged 0 stayed where the potentials put them, and those tagged 2 moved as one body. The undoped stacks' and crystalline oxides' values were calculated beforehand in the DFT code, with the same PAW files. A threshold shift is the vacuum step of a blank, which is the same stack with a layer of HfO₂, less this stack's.", "check_against_measurements": "This method missed its check: for six elements, differences between mean shifts were 0.32 V off, where 0.25 was allowed and predicting no change gives 0.44. That supports a large change's direction, and not its size. The other quantities are unchecked. No measured shift was compared for In.", "limits": "There is no silicon channel, gate metal or fixed charge, and the layer was put at the interface by hand. The potentials have no explicit long-range electrostatics. PET-MAD's energies favour large dipoles more than r²SCAN's do, so it probably exaggerates differences between layers. The slab's free faces can set its gap. The melt's height is fixed by an assumed volume for each oxide, which the added thickness mostly repeats.", "note": "This is one small glass. Its step scatters from glass to glass by 0.6 to 1.2 V, depending on the layer, so only the mean of many is a prediction. A state's shares are as the DFT code divides it among the atoms, and another division would give other shares.", "zero_of_the_shifts": "The blank only adds HfO₂ to HfO₂, which should shift nothing, yet its vacuum step lies 0.26 ± 0.05 V from that of the stack with no layer, for an unknown cause. So the zero of these shifts is unsure by about that much, and those from the blank were mostly more negative than the measured ones. This layer's mean shift is negative from the blank and positive from the stack with no layer, so the calculation doesn't show which way it moves a threshold.", "threshold_shift_of_all_cells_V": {"mean": -0.026, "standard_error": 0.066, "cells": 124, "mean_from_the_stack_with_no_layer": 0.25}, "r2SCAN": {"vacuum_step_hafnia_less_silica_eV": -1.113, "slab_gap_eV": 2.827, "highest_filled_state_shares": {"O": 0.96, "Si": 0.0, "Hf": 0.04, "In": 0.0}, "lowest_empty_state_shares": {"O": 0.57, "Si": 0.03, "Hf": 0.06, "In": 0.35}, "threshold_shift_V": -0.564, "largest_force_left_eV_per_angstrom": 0.057, "dopants": {"In": {"effective_coordination_number": 4.64, "oxygen_bond_angstrom": 2.128, "share_of_its_oxygens_on_Si": 0.38, "share_of_its_oxygens_on_Hf": 0.59}}, "Si_O_Si_bridges": 43, "oxygens_on_one_Si": 10, "O_O_bonds": 0}, "structure_from_the_learned_potentials": {"cell_angstrom": [10.5, 10.5, 29.0], "elements": "O O O O Si O O Si Si Si O O Si O O O O Si Si O O O O O Si Si O Si O O O O O Si Si Si O Si Si Si Si O O O O O O Si O O O O O O O O O O Si Si Si O O Si O O Si O O O Si O O O Hf O O Hf O O O Hf O O Hf O Hf Hf O O O O Hf Hf Hf O O O Hf Hf O O O O O O O Hf Hf Hf Hf O O Hf Hf O O O O Hf O O Hf Hf O Hf O Hf O O O Hf O O O O O O Hf O O O O O In In O In In In O In O O O O O O O In O O In O", "tags": "01001011111001110110111010011010100000000111001001101010000100000110111021211212122221222112111221122222221111111222111112112112121212122222121111111111111111111111", "positions_angstrom": [[6.782, 2.084, 7.463], [8.612, 8.54, 11.058], [2.41, 1.189, 8.26], [6.141, 0.869, 5.224], [1.184, 4.535, 12.112], [6.708, 7.78, 6.492], [5.748, 8.715, 10.061], [9.432, 0.92, 11.887], [10.168, 5.089, 9.719], [4.405, 7.285, 13.688], [10.189, 4.0, 12.679], [4.824, 8.987, 5.344], [7.979, 6.825, 6.91], [2.5, 3.586, 12.27], [4.646, 6.166, 9.861], [1.035, 4.752, 10.534], [10.348, 5.186, 8.145], [2.59, 0.406, 9.676], [8.43, 7.383, 9.91], [9.706, 1.882, 7.866], [0.398, 1.015, 12.534], [2.888, 7.872, 14.059], [9.742, 6.521, 10.284], [5.014, 4.557, 7.66], [5.449, 10.185, 10.737], [10.426, 5.354, 6.53], [1.465, 5.712, 6.078], [8.672, 3.772, 11.85], [1.955, 9.434, 9.387], [2.702, 5.34, 8.356], [9.04, 4.04, 10.292], [10.083, 3.88, 5.973], [8.447, 2.205, 12.137], [9.359, 0.531, 8.7], [7.016, 2.098, 5.85], [4.957, 0.007, 5.952], [5.346, 5.989, 5.402], [6.513, 0.741, 8.32], [1.21, 9.049, 7.984], [5.143, 7.518, 6.012], [9.977, 2.309, 6.319], [7.077, 6.603, 10.374], [8.664, 10.306, 12.811], [7.834, 7.876, 13.668], [9.336, 6.486, 6.034], [7.905, 10.429, 8.339], [3.922, 10.429, 10.377], [2.366, 6.455, 7.229], [0.948, 1.643, 5.984], [5.784, 10.163, 12.292], [6.188, 0.881, 9.884], [7.331, 5.355, 7.099], [10.39, 8.455, 13.266], [8.602, 1.874, 5.51], [3.874, 3.624, 9.916], [1.222, 7.476, 7.774], [6.362, 3.542, 5.45], [3.753, 7.246, 6.875], [2.174, 0.802, 6.664], [5.586, 7.216, 10.664], [5.979, 4.816, 6.38], [10.334, 9.829, 8.259], [5.356, 10.391, 7.549], [4.13, 4.898, 8.977], [1.809, 9.721, 6.636], [1.608, 5.639, 13.178], [3.362, 2.699, 11.151], [3.577, 0.885, 5.844], [9.524, 0.775, 10.282], [4.97, 7.453, 12.165], [8.819, 8.68, 12.695], [8.545, 7.534, 8.23], [7.686, 5.587, 21.95], [9.346, 6.865, 20.174], [2.434, 6.706, 22.247], [2.669, 7.004, 20.078], [2.454, 0.418, 15.351], [9.436, 1.454, 22.248], [4.928, 2.983, 14.586], [7.684, 8.113, 21.758], [6.242, 9.378, 19.602], [4.184, 4.122, 23.347], [4.176, 2.866, 21.764], [5.934, 8.078, 23.71], [2.434, 1.457, 22.248], [4.633, 5.688, 13.893], [5.936, 6.704, 22.242], [4.184, 9.371, 23.345], [2.437, 5.272, 23.776], [10.128, 1.34, 15.263], [8.732, 9.627, 16.05], [0.681, 8.112, 21.76], [7.5, 0.577, 19.478], [10.196, 9.218, 17.319], [2.964, 5.063, 17.838], [5.938, 5.27, 23.77], [0.682, 2.863, 21.765], [3.71, 9.224, 17.933], [9.88, 5.225, 17.453], [5.935, 1.455, 22.246], [9.435, 2.827, 23.718], [2.432, 8.079, 23.716], [5.934, 0.019, 23.773], [2.436, 0.021, 23.774], [4.184, 0.34, 21.954], [7.684, 2.863, 21.762], [4.785, 4.219, 18.563], [10.049, 3.507, 14.824], [7.656, 7.899, 19.468], [0.705, 0.525, 19.699], [4.381, 8.075, 19.392], [10.218, 7.27, 17.73], [9.402, 1.247, 20.134], [0.684, 9.368, 23.345], [7.685, 9.367, 23.343], [9.435, 0.017, 23.775], [4.292, 6.629, 17.938], [8.092, 3.018, 15.004], [5.989, 6.768, 19.957], [8.083, 1.141, 15.854], [2.737, 2.93, 17.707], [7.685, 0.338, 21.956], [1.541, 1.926, 16.468], [6.22, 5.604, 17.877], [9.434, 8.076, 23.713], [0.722, 7.208, 19.623], [2.434, 1.382, 20.082], [7.686, 4.121, 23.343], [10.438, 3.372, 16.862], [9.434, 5.27, 23.772], [5.865, 1.551, 20.086], [0.685, 4.119, 23.349], [6.499, 0.289, 15.076], [5.934, 2.83, 23.714], [1.018, 8.725, 15.791], [0.685, 0.336, 21.955], [0.687, 5.585, 21.956], [2.433, 2.83, 23.72], [9.437, 6.704, 22.243], [4.176, 8.115, 21.76], [1.091, 5.357, 18.651], [4.184, 5.589, 21.955], [0.948, 9.124, 19.153], [6.387, 5.366, 16.019], [3.227, 4.249, 14.361], [3.278, 9.008, 15.951], [7.57, 4.643, 12.574], [6.448, 4.4, 14.267], [0.711, 10.302, 14.135], [5.392, 1.204, 13.544], [0.519, 0.641, 17.704], [0.903, 6.994, 14.529], [2.516, 5.439, 16.008], [7.041, 7.574, 17.532], [1.555, 3.058, 14.787], [8.139, 5.084, 18.28], [4.622, 2.192, 11.937], [7.598, 1.372, 17.711], [5.096, 8.187, 14.923], [4.141, 2.508, 19.52], [10.006, 5.511, 15.395], [8.794, 9.489, 18.884], [7.051, 8.447, 15.505], [2.213, 1.655, 10.656]]}, "structure_after_r2SCAN": {"cell_angstrom": [10.5, 10.5, 29.0], "elements": "O O O O Si O O Si Si Si O O Si O O O O Si Si O O O O O Si Si O Si O O O O O Si Si Si O Si Si Si Si O O O O O O Si O O O O O O O O O O Si Si Si O O Si O O Si O O O Si O O O Hf O O Hf O O O Hf O O Hf O Hf Hf O O O O Hf Hf Hf O O O Hf Hf O O O O O O O Hf Hf Hf Hf O O Hf Hf O O O O Hf O O Hf Hf O Hf O Hf O O O Hf O O O O O O Hf O O O O O In In O In In In O In O O O O O O O In O O In O", "tags": "01001011111001110110111010011010100000000111001001101010000100000110111021211212122221222112111221122222221111111222111112112112121212122222121111111111111111111111", "positions_angstrom": [[6.782, 2.084, 7.463], [8.717, 8.592, 10.98], [2.41, 1.189, 8.26], [6.141, 0.869, 5.224], [1.265, 4.583, 12.034], [6.708, 7.78, 6.492], [5.824, 8.758, 10.004], [9.5, 0.959, 11.858], [10.204, 5.087, 9.706], [4.566, 7.313, 13.593], [10.273, 4.064, 12.608], [4.824, 8.987, 5.344], [7.979, 6.825, 6.91], [2.573, 3.631, 12.193], [4.678, 6.194, 9.8], [1.099, 4.766, 10.461], [10.348, 5.186, 8.145], [2.622, 0.391, 9.665], [8.484, 7.397, 9.891], [9.706, 1.882, 7.866], [0.488, 1.079, 12.435], [3.062, 7.901, 13.948], [9.767, 6.503, 10.297], [5.014, 4.557, 7.66], [5.476, 10.196, 10.735], [10.426, 5.354, 6.53], [1.465, 5.712, 6.078], [8.754, 3.792, 11.8], [1.959, 9.433, 9.382], [2.702, 5.34, 8.356], [9.106, 4.004, 10.236], [10.083, 3.88, 5.973], [8.529, 2.238, 12.134], [9.359, 0.531, 8.7], [7.016, 2.098, 5.85], [4.957, 0.007, 5.952], [5.346, 5.989, 5.402], [6.513, 0.741, 8.32], [1.21, 9.049, 7.984], [5.143, 7.518, 6.012], [9.977, 2.309, 6.319], [7.128, 6.624, 10.334], [8.757, 10.334, 12.782], [8.027, 7.856, 13.562], [9.336, 6.486, 6.034], [7.905, 10.429, 8.339], [3.933, 10.375, 10.385], [2.366, 6.455, 7.229], [0.948, 1.643, 5.984], [5.804, 10.184, 12.291], [6.17, 0.915, 9.876], [7.331, 5.355, 7.099], [10.56, 8.53, 13.134], [8.602, 1.874, 5.51], [3.949, 3.615, 9.909], [1.222, 7.476, 7.774], [6.362, 3.542, 5.45], [3.753, 7.246, 6.875], [2.174, 0.802, 6.664], [5.644, 7.246, 10.575], [5.979, 4.816, 6.38], [10.334, 9.829, 8.259], [5.356, 10.391, 7.549], [4.13, 4.898, 8.977], [1.809, 9.721, 6.636], [1.719, 5.714, 13.05], [3.415, 2.688, 11.128], [3.577, 0.885, 5.844], [9.539, 0.804, 10.263], [5.061, 7.491, 12.066], [8.976, 8.714, 12.609], [8.545, 7.534, 8.23], [8.062, 5.633, 21.719], [9.724, 6.914, 19.954], [2.81, 6.752, 22.016], [3.037, 7.058, 19.843], [2.784, 0.537, 15.104], [9.812, 1.501, 22.017], [5.028, 3.03, 14.56], [8.06, 8.159, 21.527], [6.582, 9.407, 19.432], [4.56, 4.168, 23.116], [4.552, 2.912, 21.533], [6.311, 8.125, 23.479], [2.81, 1.503, 22.017], [4.798, 5.714, 13.782], [6.312, 6.751, 22.011], [4.56, 9.418, 23.114], [2.813, 5.318, 23.546], [10.338, 1.402, 15.138], [8.989, 9.641, 15.853], [1.058, 8.159, 21.53], [7.853, 0.607, 19.284], [10.467, 9.324, 17.14], [3.26, 5.154, 17.688], [6.314, 5.317, 23.539], [1.059, 2.909, 21.534], [4.004, 9.297, 17.76], [10.196, 5.313, 17.343], [6.312, 1.501, 22.016], [9.812, 2.874, 23.487], [2.808, 8.125, 23.485], [6.311, 0.065, 23.542], [2.812, 0.067, 23.543], [4.56, 0.386, 21.723], [8.06, 2.909, 21.531], [5.103, 4.279, 18.364], [10.188, 3.568, 14.75], [8.006, 7.908, 19.277], [1.077, 0.635, 19.48], [4.752, 8.15, 19.185], [10.588, 7.367, 17.522], [9.758, 1.297, 19.904], [1.061, 9.414, 23.114], [8.062, 9.413, 23.112], [9.812, 0.064, 23.544], [4.626, 6.695, 17.727], [8.249, 3.029, 14.879], [6.326, 6.799, 19.756], [8.264, 1.118, 15.631], [3.018, 3.034, 17.501], [8.062, 0.384, 21.725], [1.818, 2.034, 16.28], [6.519, 5.651, 17.7], [9.81, 8.122, 23.482], [1.086, 7.314, 19.421], [2.826, 1.437, 19.858], [8.063, 4.167, 23.112], [10.686, 3.44, 16.752], [9.81, 5.316, 23.541], [6.23, 1.604, 19.86], [1.062, 4.166, 23.118], [6.594, 0.269, 15.021], [6.31, 2.876, 23.484], [1.282, 8.866, 15.608], [1.062, 0.382, 21.724], [1.063, 5.631, 21.725], [2.81, 2.876, 23.489], [9.813, 6.75, 22.012], [4.552, 8.161, 21.529], [1.408, 5.424, 18.509], [4.56, 5.635, 21.724], [1.246, 9.237, 18.978], [6.712, 5.472, 15.835], [3.357, 4.326, 14.218], [3.534, 9.108, 15.783], [7.652, 4.688, 12.471], [6.578, 4.392, 14.167], [0.938, 10.383, 13.999], [5.327, 1.168, 13.605], [0.875, 0.706, 17.49], [1.067, 7.086, 14.405], [2.708, 5.522, 15.887], [7.313, 7.643, 17.366], [1.697, 3.134, 14.613], [8.443, 5.224, 18.156], [4.633, 2.161, 11.962], [7.921, 1.368, 17.502], [5.288, 8.208, 14.796], [4.512, 2.563, 19.304], [10.215, 5.578, 15.292], [9.098, 9.514, 18.692], [7.256, 8.447, 15.378], [2.268, 1.654, 10.631]]}, "run_times": ["melt and quench of 2 cells with the learned potential PET-MAD, 64 runs (164 atoms): 2,241 to 4,167 s each on 4 vCPUs (AMD EPYC, Intel Xeon).", "r²SCAN relaxation, 127 runs (164 atoms): 98 to 1,196 s each on 16 vCPUs (AMD EPYC, Intel Xeon).", "HSE06 single point, 4 runs (164 atoms): 420 to 508 s each on 16 vCPUs (AMD EPYC)."]}